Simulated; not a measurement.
{"formula": "Nd2Ti2O7", "space_group": "P2_1", "property": "permittivity and refractive index", "units": {}, "notes": ["The starting structure is a measured one from the Crystallography Open Database, with 44 atoms in the primitive cell.", "Our PAW files hold the 4f electrons of Nd in the core, as those of a trivalent ion, so its 4f moments and levels are left out unless a method treats that shell by name.", "A method without structure_from relaxed the crystal itself. Its time sums all of its runs on this crystal, with any search of magnetic orders. A method with structure_from starts from that ground state, whose runs its time leaves out, and so does one with relaxed_again_from, which then relaxes the crystal by its own method. Runs on elements and free atoms, which many crystals share, are mostly left out too. Machines differ, so like runs' times can differ severalfold. K-points are counted before symmetry."], "notes_on_several_methods": [{"methods": ["B3LYP", "HSE06", "HSE06+D3", "HSEsol", "PBE0", "r²SCAN0", "r²SCANh"], "note": "The force constants come from a coarser k-mesh than usual, and are corrected by the change that r²SCAN shows between the two."}], "caution": "Some of these results are doubtful; see the notes after them.", "calculated": {"the local density approximation": [{"method": "LDA", "program": "dft", "structure_from": "LDA", "calculation": "the dielectric response", "qualified_as": {"refractive index": "of the electrons alone, at long wavelengths", "birefringence": "of the electrons alone, at long wavelengths; in size"}, "values": {"static permittivity": 34.7, "electronic permittivity": 5.65, "refractive index": 2.38, "birefringence": 0.109}, "details": {"static permittivity": "a mean over directions, with 44.7 along a, 33.8 across it in the plane of a and b, and 25.8 normal to that of the calculated P2_1 cell", "electronic permittivity": "a mean over directions, with 5.82 along a, 5.81 across it in the plane of a and b, and 5.31 normal to that of the calculated P2_1 cell", "refractive index": "a mean over directions, with 2.41 along a, 2.41 across it in the plane of a and b, and 2.3 normal to that of the calculated P2_1 cell"}, "vCPU_hours": 11, "longest_run": "LDA DFPT Γ-point phonons, permittivity and Born charges with their ground state (44 atoms, 36 k-points, 144-point k-mesh for the field's response in a reduced basis): 43 min on 16 vCPUs (AMD EPYC)"}], "GGAs": [{"method": "BLYP", "program": "dft", "structure_from": "BLYP", "calculation": "the dielectric response", "qualified_as": {"refractive index": "of the electrons alone, at long wavelengths", "birefringence": "of the electrons alone, at long wavelengths; in size"}, "values": {"static permittivity": 41.1, "electronic permittivity": 5.24, "refractive index": 2.29, "birefringence": 0.136}, "details": {"static permittivity": "a mean over directions, with 67.2 along a, 31.7 across it in the plane of a and b, and 24.3 normal to that of the calculated P2_1 cell", "electronic permittivity": "a mean over directions, with 5.52 along a, 5.31 across it in the plane of a and b, and 4.9 normal to that of the calculated P2_1 cell", "refractive index": "a mean over directions, with 2.35 along a, 2.3 across it in the plane of a and b, and 2.21 normal to that of the calculated P2_1 cell"}, "vCPU_hours": 17, "longest_run": "BLYP DFPT Γ-point phonons, permittivity and Born charges with their ground state (44 atoms, 18 k-points, 144-point k-mesh for the field's response in a reduced basis): 63 min on 16 vCPUs (AMD EPYC)"}, {"method": "PBE", "program": "dft", "structure_from": "PBE", "calculation": "the dielectric response", "qualified_as": {"refractive index": "of the electrons alone, at long wavelengths", "birefringence": "of the electrons alone, at long wavelengths; in size"}, "values": {"static permittivity": 41.4, "electronic permittivity": 5.44, "refractive index": 2.33, "birefringence": 0.126}, "details": {"static permittivity": "a mean over directions, with 63 along a, 34.9 across it in the plane of a and b, and 26.3 normal to that of the calculated P2_1 cell", "electronic permittivity": "a mean over directions, with 5.67 along a, 5.54 across it in the plane of a and b, and 5.09 normal to that of the calculated P2_1 cell", "refractive index": "a mean over directions, with 2.38 along a, 2.35 across it in the plane of a and b, and 2.26 normal to that of the calculated P2_1 cell"}, "vCPU_hours": 23, "longest_run": "PBE DFPT Γ-point phonons, permittivity and Born charges with their ground state (44 atoms, 18 k-points, 6×6×6 k-mesh for the field's response in a reduced basis): 87 min on 16 vCPUs (AMD EPYC)"}, {"method": "PBEsol", "program": "dft", "structure_from": "PBEsol", "calculation": "the dielectric response", "qualified_as": {"refractive index": "of the electrons alone, at long wavelengths", "birefringence": "of the electrons alone, at long wavelengths; in size"}, "values": {"static permittivity": 37.4, "electronic permittivity": 5.6, "refractive index": 2.37, "birefringence": 0.115}, "details": {"static permittivity": "a mean over directions, with 50.5 along a, 35.3 across it in the plane of a and b, and 26.5 normal to that of the calculated P2_1 cell", "electronic permittivity": "a mean over directions, with 5.8 along a, 5.75 across it in the plane of a and b, and 5.26 normal to that of the calculated P2_1 cell", "refractive index": "a mean over directions, with 2.41 along a, 2.4 across it in the plane of a and b, and 2.29 normal to that of the calculated P2_1 cell"}, "vCPU_hours": 39, "longest_run": "PBEsol DFPT Γ-point phonons, permittivity and Born charges with their ground state (44 atoms, 36 k-points, 144-point k-mesh for the field's response in a reduced basis): 2.4 h on 16 vCPUs (Intel Xeon)"}, {"method": "revPBE", "program": "dft", "structure_from": "revPBE", "calculation": "the dielectric response", "qualified_as": {"refractive index": "of the electrons alone, at long wavelengths", "birefringence": "of the electrons alone, at long wavelengths; in size"}, "values": {"static permittivity": 42.8, "electronic permittivity": 5.32, "refractive index": 2.31, "birefringence": 0.134}, "details": {"static permittivity": "a mean over directions, with 68.7 along a, 34 across it in the plane of a and b, and 25.9 normal to that of the calculated P2_1 cell", "electronic permittivity": "a mean over directions, with 5.59 along a, 5.41 across it in the plane of a and b, and 4.98 normal to that of the calculated P2_1 cell", "refractive index": "a mean over directions, with 2.36 along a, 2.33 across it in the plane of a and b, and 2.23 normal to that of the calculated P2_1 cell"}, "vCPU_hours": 12, "longest_run": "revPBE DFPT Γ-point phonons, permittivity and Born charges with their ground state (44 atoms, 18 k-points, 144-point k-mesh for the field's response in a reduced basis): 43 min on 16 vCPUs (Intel Xeon)"}, {"method": "RPBE", "program": "dft", "structure_from": "RPBE", "calculation": "the dielectric response", "qualified_as": {"refractive index": "of the electrons alone, at long wavelengths", "birefringence": "of the electrons alone, at long wavelengths; in size"}, "values": {"static permittivity": 43.9, "electronic permittivity": 5.28, "refractive index": 2.3, "birefringence": 0.138}, "details": {"static permittivity": "a mean over directions, with 72.1 along a, 33.9 across it in the plane of a and b, and 25.6 normal to that of the calculated P2_1 cell", "electronic permittivity": "a mean over directions, with 5.56 along a, 5.35 across it in the plane of a and b, and 4.93 normal to that of the calculated P2_1 cell", "refractive index": "a mean over directions, with 2.36 along a, 2.31 across it in the plane of a and b, and 2.22 normal to that of the calculated P2_1 cell"}, "vCPU_hours": 17, "longest_run": "RPBE DFPT Γ-point phonons, permittivity and Born charges with their ground state (44 atoms, 18 k-points, 144-point k-mesh for the field's response in a reduced basis): 64 min on 16 vCPUs (AMD EPYC)"}], "GGAs with dispersion forces": [{"method": "PBE+D3", "program": "dft", "structure_from": "PBE+D3", "calculation": "the dielectric response", "qualified_as": {"refractive index": "of the electrons alone, at long wavelengths", "birefringence": "of the electrons alone, at long wavelengths; in size"}, "values": {"static permittivity": 38.7, "electronic permittivity": 5.51, "refractive index": 2.35, "birefringence": 0.118}, "details": {"static permittivity": "a mean over directions, with 55.3 along a, 34.7 across it in the plane of a and b, and 26.1 normal to that of the calculated P2_1 cell", "electronic permittivity": "a mean over directions, with 5.71 along a, 5.64 across it in the plane of a and b, and 5.17 normal to that of the calculated P2_1 cell", "refractive index": "a mean over directions, with 2.39 along a, 2.38 across it in the plane of a and b, and 2.27 normal to that of the calculated P2_1 cell"}, "vCPU_hours": 18, "longest_run": "PBE+D3 DFPT Γ-point phonons, permittivity and Born charges with their ground state (44 atoms, 32 k-points, 128-point k-mesh for the field's response in a reduced basis): 68 min on 16 vCPUs (AMD EPYC)"}, {"method": "revPBE+D3", "program": "dft", "structure_from": "revPBE+D3", "calculation": "the dielectric response", "qualified_as": {"refractive index": "of the electrons alone, at long wavelengths", "birefringence": "of the electrons alone, at long wavelengths; in size"}, "values": {"static permittivity": 38.7, "electronic permittivity": 5.48, "refractive index": 2.34, "birefringence": 0.118}, "details": {"static permittivity": "a mean over directions, with 55.3 along a, 34.7 across it in the plane of a and b, and 26 normal to that of the calculated P2_1 cell", "electronic permittivity": "a mean over directions, with 5.69 along a, 5.62 across it in the plane of a and b, and 5.14 normal to that of the calculated P2_1 cell", "refractive index": "a mean over directions, with 2.38 along a, 2.37 across it in the plane of a and b, and 2.27 normal to that of the calculated P2_1 cell"}, "vCPU_hours": 24, "longest_run": "revPBE+D3 DFPT Γ-point phonons, permittivity and Born charges with their ground state (44 atoms, 32 k-points, 128-point k-mesh for the field's response in a reduced basis): 88 min on 16 vCPUs (AMD EPYC)"}], "meta-GGAs": [{"method": "r²SCAN", "program": "dft", "structure_from": "r²SCAN", "calculation": "the dielectric response", "qualified_as": {"refractive index": "of the electrons alone, at long wavelengths", "birefringence": "of the electrons alone, at long wavelengths; in size"}, "values": {"static permittivity": 37.1, "electronic permittivity": 5.08, "refractive index": 2.25, "birefringence": 0.103}, "details": {"static permittivity": "a mean over directions, with 51.6 along a, 33.9 across it in the plane of a and b, and 25.6 normal to that of the calculated P2_1 cell", "electronic permittivity": "a mean over directions, with 5.24 along a, 5.21 across it in the plane of a and b, and 4.78 normal to that of the calculated P2_1 cell", "refractive index": "a mean over directions, with 2.29 along a, 2.28 across it in the plane of a and b, and 2.19 normal to that of the calculated P2_1 cell"}, "vCPU_hours": 21, "longest_run": "r²SCAN DFPT Γ-point phonons, permittivity and Born charges with their ground state (44 atoms, 18 k-points, 6×6×6 k-mesh for the field's response in a reduced basis): 78 min on 16 vCPUs (AMD EPYC)"}, {"method": "r²SCAN", "program": "dft", "structure_from": "r²SCAN+rVV10", "calculation": "the dielectric response", "qualified_as": {"refractive index": "of the electrons alone, at long wavelengths", "birefringence": "of the electrons alone, at long wavelengths; in size"}, "values": {"electronic permittivity": 5.11, "refractive index": 2.26, "birefringence": 0.0992}, "details": {"electronic permittivity": "a mean over directions, with 5.26 along a, 5.25 across it in the plane of a and b, and 4.81 normal to that of the calculated P2_1 cell", "refractive index": "a mean over directions, with 2.29 along a, 2.29 across it in the plane of a and b, and 2.19 normal to that of the calculated P2_1 cell"}, "vCPU_hours": 33, "longest_run": "r²SCAN+rVV10 finite-difference Γ-point phonons with their ground state (44 atoms, 18 k-points): 96 min on 16 vCPUs (AMD EPYC)", "time_is_shared_with": ["r²SCAN+rVV10"]}, {"method": "r²SCAN", "program": "dft", "structure_from": "r²SCAN+D4", "calculation": "the dielectric response", "qualified_as": {"refractive index": "of the electrons alone, at long wavelengths", "birefringence": "of the electrons alone, at long wavelengths; in size"}, "values": {"electronic permittivity": 5.09, "refractive index": 2.26, "birefringence": 0.101}, "details": {"electronic permittivity": "a mean over directions, with 5.25 along a, 5.23 across it in the plane of a and b, and 4.8 normal to that of the calculated P2_1 cell", "refractive index": "a mean over directions, with 2.29 along a, 2.29 across it in the plane of a and b, and 2.19 normal to that of the calculated P2_1 cell"}, "vCPU_hours": 8.5, "longest_run": "r²SCAN+D4 finite-difference Γ-point phonons with their ground state (44 atoms, 18 k-points): 23 min on 16 vCPUs (AMD EPYC)", "time_is_shared_with": ["r²SCAN+D4"]}, {"method": "r²SCAN+D3", "program": "dft", "structure_from": "r²SCAN+D3", "calculation": "the dielectric response", "qualified_as": {"refractive index": "of the electrons alone, at long wavelengths", "birefringence": "of the electrons alone, at long wavelengths; in size"}, "values": {"static permittivity": 35.7, "electronic permittivity": 5.1, "refractive index": 2.26, "birefringence": 0.0997}, "details": {"static permittivity": "a mean over directions, with 48.2 along a, 33.6 across it in the plane of a and b, and 25.4 normal to that of the calculated P2_1 cell", "electronic permittivity": "a mean over directions, with 5.25 along a, 5.25 across it in the plane of a and b, and 4.81 normal to that of the calculated P2_1 cell", "refractive index": "a mean over directions, with 2.29 along a, 2.29 across it in the plane of a and b, and 2.19 normal to that of the calculated P2_1 cell"}, "vCPU_hours": 26, "longest_run": "r²SCAN+D3 DFPT Γ-point phonons, permittivity and Born charges with their ground state (44 atoms, 18 k-points, 6×6×6 k-mesh for the field's response in a reduced basis): 96 min on 16 vCPUs (Intel Xeon)"}, {"method": "r²SCAN+D4", "program": "dft", "structure_from": "r²SCAN+D4", "calculation": "the dielectric response", "values": {"static permittivity": 36.1}, "details": {"static permittivity": "a mean over directions, with 49.1 along a, 33.7 across it in the plane of a and b, and 25.4 normal to that of the calculated P2_1 cell"}, "vCPU_hours": 8.5, "longest_run": "r²SCAN+D4 finite-difference Γ-point phonons with their ground state (44 atoms, 18 k-points): 23 min on 16 vCPUs (AMD EPYC)", "time_is_shared_with": ["r²SCAN"]}, {"method": "r²SCAN+rVV10", "program": "dft", "structure_from": "r²SCAN+rVV10", "calculation": "the dielectric response", "values": {"static permittivity": 35.4}, "details": {"static permittivity": "a mean over directions, with 47.3 along a, 33.5 across it in the plane of a and b, and 25.4 normal to that of the calculated P2_1 cell"}, "vCPU_hours": 33, "longest_run": "r²SCAN+rVV10 finite-difference Γ-point phonons with their ground state (44 atoms, 18 k-points): 96 min on 16 vCPUs (AMD EPYC)", "time_is_shared_with": ["r²SCAN"]}], "hybrid functionals": [{"method": "B3LYP", "program": "dft", "structure_from": "B3LYP", "calculation": "the dielectric response", "qualified_as": {"refractive index": "of the electrons alone, at long wavelengths", "birefringence": "of the electrons alone, at long wavelengths; in size"}, "caution": "Some of these results are doubtful; see the notes after them.", "values": {"static permittivity": 37.6, "electronic permittivity": 4.62, "refractive index": 2.15, "birefringence": 0.0939}, "details": {"static permittivity": "a mean over directions, with 57.5 along a, 31.2 across it in the plane of a and b, and 24 normal to that of the calculated P2_1 cell", "electronic permittivity": "a mean over directions, with 4.78 along a, 4.72 across it in the plane of a and b, and 4.38 normal to that of the calculated P2_1 cell", "refractive index": "a mean over directions, with 2.19 along a, 2.17 across it in the plane of a and b, and 2.09 normal to that of the calculated P2_1 cell"}, "vCPU_hours": 128, "longest_run": "B3LYP DFPT Γ-point phonons with their ground state (44 atoms, 9 k-points): 2.8 h on 32 vCPUs (AMD EPYC)"}, {"method": "HSE06", "program": "dft", "structure_from": "HSE06", "calculation": "the dielectric response", "qualified_as": {"refractive index": "of the electrons alone, at long wavelengths", "birefringence": "of the electrons alone, at long wavelengths; in size"}, "caution": "Some of these results are doubtful; see the notes after them.", "values": {"static permittivity": 35.8, "electronic permittivity": 4.66, "refractive index": 2.16, "birefringence": 0.0878}, "details": {"static permittivity": "a mean over directions, with 47.9 along a, 33.8 across it in the plane of a and b, and 25.8 normal to that of the calculated P2_1 cell", "electronic permittivity": "a mean over directions, with 4.77 along a, 4.79 across it in the plane of a and b, and 4.42 normal to that of the calculated P2_1 cell", "refractive index": "a mean over directions, with 2.18 along a, 2.19 across it in the plane of a and b, and 2.1 normal to that of the calculated P2_1 cell"}, "vCPU_hours": 112, "longest_run": "HSE06 DFPT Γ-point phonons with their ground state (44 atoms, 9 k-points): 2.4 h on 32 vCPUs (AMD EPYC)"}, {"method": "HSE06+D3", "program": "dft", "structure_from": "HSE06+D3", "calculation": "the dielectric response", "qualified_as": {"refractive index": "of the electrons alone, at long wavelengths", "birefringence": "of the electrons alone, at long wavelengths; in size"}, "values": {"static permittivity": 32.3, "electronic permittivity": 4.7, "refractive index": 2.17, "birefringence": 0.0929}, "details": {"static permittivity": "a mean over directions, with 39.9 along a, 32.2 across it in the plane of a and b, and 24.9 normal to that of the calculated P2_1 cell", "electronic permittivity": "a mean over directions, with 4.79 along a, 4.86 across it in the plane of a and b, and 4.46 normal to that of the calculated P2_1 cell", "refractive index": "a mean over directions, with 2.19 along a, 2.2 across it in the plane of a and b, and 2.11 normal to that of the calculated P2_1 cell"}, "vCPU_hours": 151, "longest_run": "HSE06+D3 DFPT Γ-point phonons with their ground state (44 atoms, 8 k-points): 3.4 h on 32 vCPUs (AMD EPYC)"}, {"method": "HSEsol", "program": "dft", "structure_from": "HSEsol", "calculation": "the dielectric response", "qualified_as": {"refractive index": "of the electrons alone, at long wavelengths", "birefringence": "of the electrons alone, at long wavelengths; in size"}, "caution": "Some of these results are doubtful; see the notes after them.", "values": {"static permittivity": 33.2, "electronic permittivity": 4.74, "refractive index": 2.18, "birefringence": 0.0906}, "details": {"static permittivity": "a mean over directions, with 41.3 along a, 32.9 across it in the plane of a and b, and 25.3 normal to that of the calculated P2_1 cell", "electronic permittivity": "a mean over directions, with 4.84 along a, 4.89 across it in the plane of a and b, and 4.5 normal to that of the calculated P2_1 cell", "refractive index": "a mean over directions, with 2.2 along a, 2.21 across it in the plane of a and b, and 2.12 normal to that of the calculated P2_1 cell"}, "vCPU_hours": 151, "longest_run": "HSEsol DFPT Γ-point phonons with their ground state (44 atoms, 8 k-points): 3.5 h on 32 vCPUs (AMD EPYC)"}, {"method": "PBE0", "program": "dft", "structure_from": "PBE0", "calculation": "the dielectric response", "qualified_as": {"refractive index": "of the electrons alone, at long wavelengths", "birefringence": "of the electrons alone, at long wavelengths; in size"}, "caution": "Some of these results are doubtful; see the notes after them.", "values": {"static permittivity": 36.0, "electronic permittivity": 4.64, "refractive index": 2.15, "birefringence": 0.0862}, "details": {"static permittivity": "a mean over directions, with 48.8 along a, 33.6 across it in the plane of a and b, and 25.7 normal to that of the calculated P2_1 cell", "electronic permittivity": "a mean over directions, with 4.75 along a, 4.77 across it in the plane of a and b, and 4.4 normal to that of the calculated P2_1 cell", "refractive index": "a mean over directions, with 2.18 along a, 2.18 across it in the plane of a and b, and 2.1 normal to that of the calculated P2_1 cell"}, "vCPU_hours": 131, "longest_run": "PBE0 DFPT Γ-point phonons with their ground state (44 atoms, 9 k-points): 3.0 h on 32 vCPUs (AMD EPYC)"}, {"method": "r²SCAN0", "program": "dft", "structure_from": "r²SCAN0", "calculation": "the dielectric response", "qualified_as": {"refractive index": "of the electrons alone, at long wavelengths", "birefringence": "of the electrons alone, at long wavelengths; in size"}, "caution": "Some of these results are doubtful; see the notes after them.", "values": {"static permittivity": 33.2, "electronic permittivity": 4.47, "refractive index": 2.11, "birefringence": 0.0828}, "details": {"static permittivity": "a mean over directions, with 42.3 along a, 32.5 across it in the plane of a and b, and 24.9 normal to that of the calculated P2_1 cell", "electronic permittivity": "a mean over directions, with 4.56 along a, 4.6 across it in the plane of a and b, and 4.25 normal to that of the calculated P2_1 cell", "refractive index": "a mean over directions, with 2.13 along a, 2.14 across it in the plane of a and b, and 2.06 normal to that of the calculated P2_1 cell"}, "vCPU_hours": 119, "longest_run": "r²SCAN0 DFPT Γ-point phonons with their ground state (44 atoms, 9 k-points): 2.8 h on 32 vCPUs (AMD EPYC)"}, {"method": "r²SCANh", "program": "dft", "structure_from": "r²SCANh", "calculation": "the dielectric response", "qualified_as": {"refractive index": "of the electrons alone, at long wavelengths", "birefringence": "of the electrons alone, at long wavelengths; in size"}, "caution": "Some of these results are doubtful; see the notes after them.", "values": {"static permittivity": 35.3, "electronic permittivity": 4.79, "refractive index": 2.19, "birefringence": 0.0916}, "details": {"static permittivity": "a mean over directions, with 47.8 along a, 33 across it in the plane of a and b, and 25.1 normal to that of the calculated P2_1 cell", "electronic permittivity": "a mean over directions, with 4.91 along a, 4.93 across it in the plane of a and b, and 4.53 normal to that of the calculated P2_1 cell", "refractive index": "a mean over directions, with 2.22 along a, 2.22 across it in the plane of a and b, and 2.13 normal to that of the calculated P2_1 cell"}, "vCPU_hours": 130, "longest_run": "r²SCANh DFPT Γ-point phonons with their ground state (44 atoms, 9 k-points): 3.1 h on 32 vCPUs (AMD EPYC)"}]}, "notes_on_the_results": {"notes_on_several_methods": [{"methods": ["B3LYP", "HSE06", "HSEsol", "PBE0", "r²SCAN0", "r²SCANh"], "note": "The field's k-mesh was a little too coarse. So the response is corrected by two thirds of the change that r²SCAN shows from that mesh to a converged one, since HSE06's electronic permittivity changed by about that share in our tests."}]}}